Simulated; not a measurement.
{"formula": "K2LaPuO6", "space_group": "Fm-3m", "property": "orbital make-up of the electronic states", "method": {"name": "r²SCAN+U (U = 1 eV on Pu), with Löwdin's projections of the states", "program": "dft", "known_error": "We haven't tested it with a U on an f shell, and without a U another choice of orbitals often changes a share by 10 to 60% of itself, and typically moves a centre by 0.1 eV, or by 0.3 for an early metal's d and 0.7 for a metal's p."}, "notes": ["The DFT code projects the states on free atoms' orbitals, made orthogonal by Löwdin's method, and our own script averages over energy, so counts and shares are approximate.", "A shell's centre is the mean energy of the middle 80% of its filled states, over all its element's atoms, and its marks are the means around their 10% and 90% points. Its count includes its share of the bonds, so a formally empty shell has one too.", "What a shell has below the lowest energy that is counted, as in the 2s bands of N, O and F, is left out, so its count can be short.", "Energies are from the valence-band top, and states are counted down to −12 eV, or −17 for K 3p. A shell may have gaps between its marks, so its centre is a mean and needn't be a level. Weight in a distant band can pull a mark far out, and the centre too.", "The U lowers the filled states of the shell that it acts on and raises the empty ones, so these figures depend on its size.", "In reality the 5f states of Pu are much changed by spin–orbit coupling and by correlation, which are left out, so their figures are only a rough guide.", "The shares of the highest filled and the lowest empty state are means over any states that are degenerate with them. Those within 0.3 eV can differ, since a flatter band nearby can outweigh that state.", "The rest of the states lies in shells that aren't named, such as most elements' outer s, or in no orbital, as between the atoms. Most metals' empty p shells aren't projected on, so their neighbours' counts and shares take in part of that weight.", "The d shells of La and Pu are wide enough to take in part of the neighbours' states, so their weight in the filled states can be too high.", "The f shell of La is empty in the free atom, so its count is mixed in from other states, and its weight in the filled states depends much on the projection.", "The remaining notes are on the crystal's structure and ground state.", "With spin–orbit coupling a gap in r²SCAN+U is usually too narrow, so it needn't be nearer the real one than the gap without.", "r²SCAN+U can choose the wrong magnetic order, or give one to a crystal that really has none."], "caution": "The crystal's structure or ground state is in some doubt; see the notes after the results.", "values": {"filled_shells": {"K 3p": {"electrons_per_atom": 6.0, "centre_eV": -11.94, "lower_mark_eV": -12.0, "upper_mark_eV": -11.9}, "La 5d": {"electrons_per_atom": 1.2, "centre_eV": -2.24, "lower_mark_eV": -3.5, "upper_mark_eV": -0.6}, "La 4f": {"electrons_per_atom": 0.3, "centre_eV": -1.27, "lower_mark_eV": -2.7, "upper_mark_eV": -0.2}, "Pu 6d": {"electrons_per_atom": 1.7, "centre_eV": -2.86, "lower_mark_eV": -3.4, "upper_mark_eV": -2.5}, "Pu 5f": {"electrons_per_atom": 4.7, "centre_eV": -1.68, "lower_mark_eV": -2.6, "upper_mark_eV": -0.6}, "O 2p": {"electrons_per_atom": 4.6, "centre_eV": -1.65, "lower_mark_eV": -3.1, "upper_mark_eV": -0.3}}, "shares_within_0.3_eV_of_the_valence_band_top_percent": {"O 2p": 84, "Pu 5f": 7, "La 4f": 1, "La 5d": 1, "the rest": 7}, "shares_within_0.3_eV_of_the_conduction_band_bottom_percent": {"Pu 5f": 77, "O 2p": 17, "La 5d": 3, "La 4f": 1, "the rest": 3}, "shares_of_the_highest_filled_state_percent": {"O 2p": 78, "Pu 5f": 11, "the rest": 11}, "shares_of_the_lowest_empty_state_percent": {"Pu 5f": 77, "O 2p": 15, "La 5d": 5, "the rest": 3}}, "structure": {"cell": {"a": 8.746}, "sites": [["K", "8c", 0.25, 0.25, 0.25], ["La", "4a", 0, 0, 0], ["Pu", "4b", 0.5, 0.5, 0.5], ["O", "24e", 0.2712, 0, 0]], "relaxed_in": "r²SCAN+U (U = 1 eV on Pu)", "starting_structure": "a calculated one from the Alexandria database"}, "ground_state": {"method": "r²SCAN+U", "program": "dft", "energy_above_hull_meV_per_atom": 13, "magnetic_order": "antiferromagnetic"}, "notes_on_the_results": {"notes": ["The highest energy at which K 3p holds most of the states is −11.89 eV, and the next band begins 8.10 eV above that.", "The remaining notes are on the crystal's structure and ground state.", "The ground state's moments on plutonium are the spins alone, without the orbital moments that spin–orbit coupling brings. The real moments on plutonium, and their order, may be quite different, or they may vanish.", "The electrons with a U may settle in several states, and this is the lowest that a search found in this cell."]}, "run_times": {"this_property": ["r²SCAN+U single point with density of states (20 atoms, 5×5×5 k-mesh, 11×11×11 k-mesh for the density of states, spin-polarised): 26 s on 16 vCPUs (AMD EPYC)."]}}